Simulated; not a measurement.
{"formula": "Ba2ZnTeS5", "space_group": "Cmc2_1", "property": "effective masses", "method": {"name": "r²SCAN+rVV10 without spin–orbit coupling or phonons, as the bare bands' conductivity masses, averaged over each edge's carriers at 300 K", "program": "The DFT code and BoltzTraP2 26.3.1", "known_error": "In our tests against HSE06 with spin–orbit coupling, r²SCAN's mean masses were 8% off for the electrons of 12 semiconductors and 13% off for the holes of nine, which were mostly too light."}, "notes": ["A carrier's mass is the harmonic mean over directions.", "The distance to the next band is the least at one k-point, among the states within 0.1 eV of the edge.", "Spin–orbit coupling on its heavy atoms can change the masses markedly.", "Coordinates of k are in the reciprocal axes of the conventional cell.", "The remaining notes are on the crystal's structure and ground state.", "Without spin–orbit coupling, a narrow gap in r²SCAN+rVV10 of a compound of Sb, Te, Hg or Tl can be too wide as well as too narrow."], "values": {"electron_mass_mₑ": 0.46, "electron_masses_by_direction_mₑ": {"along a": 0.18, "along c": 0.95, "along b": 44}, "electron_density_of_states_mass_mₑ": 1.3, "effective_density_of_conduction_states_at_300_K_per_cm3": 3.6e+19, "conduction_bottom_at": "zone-boundary point k = (0, 1, 0)", "distance_to_the_next_conduction_band_eV": 0.2, "hole_mass_mₑ": 0.95, "hole_masses_by_direction_mₑ": {"along a": 0.72, "along c": 0.81, "along b": 1.8}, "hole_density_of_states_mass_mₑ": 1.8, "effective_density_of_valence_states_at_300_K_per_cm3": 6.1e+19, "valence_top_at": "near k = (0.29, 1, 0)", "distance_to_the_next_valence_band_eV": 0.15}, "structure": {"cell": {"a": 4.059, "b": 18.083, "c": 12.523}, "sites": [["Ba", "4a", 0, 0.1044, 0], ["Ba", "4a", 0, 0.1252, 0.385], ["Zn", "4a", 0, 0.4439, 0.2368], ["Te", "4a", 0, 0.2152, 0.6723], ["S", "4a", 0, 0.0553, 0.6419], ["S", "4a", 0, 0.2785, 0.0307], ["S", "4a", 0, 0.3057, 0.3146], ["S", "4a", 0, 0.3509, 0.6901], ["S", "4a", 0, 0.5002, 0.3986]], "relaxed_in": "r²SCAN+rVV10", "starting_structure": "a calculated one from the Alexandria database"}, "ground_state": {"method": "r²SCAN+rVV10", "program": "dft", "energy_above_hull_meV_per_atom": 54, "magnetic_order": "none"}, "run_times": {"this_property": ["r²SCAN+rVV10 single point with band energies, 7 runs (18 atoms, 80 k-points): from 12 s (bands at 1 k-point) to 66 s (bands at 320 k-points) on 16 vCPUs (AMD EPYC), summing to 5.4 min.", "BoltzTraP2, band interpolation and Boltzmann transport (18 atoms, 7 bands, 675 irreducible k-points): 14 s on 4 vCPUs (Intel Xeon).", "Together these used 88 vCPU-minutes."]}}